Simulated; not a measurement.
{"formula": "Cu3Ag4", "space_group": "I4/mmm", "property": "electric field gradients and quadrupole couplings", "method": {"name": "r²SCAN", "program": "dft", "known_error": "In our tests on 74 crystals, 83 quadrupole couplings of various elements lay typically 10% from the measured ones, and within 25% four times in five, though small ones can be far off."}, "notes": ["The remaining notes are on the crystal's structure and ground state.", "Another structure of this formula, one from OQMD in space group I4/mmm too but with its atoms arranged differently, lies 28 meV per atom below the crystal."], "caution": "Some of these results are doubtful; see the notes after them.", "structure": {"cell": {"a": 2.838, "c": 25.741}, "sites": [["Cu", "2a", 0, 0, 0], ["Cu", "4e", 0, 0, 0.2777], ["Ag", "4e", 0, 0, 0.1523], ["Ag", "4e", 0, 0, 0.4304]], "relaxed_in": "r²SCAN", "starting_structure": "a calculated one from the Open Quantum Materials Database"}, "values": {"sites": null}, "ground_state": {"method": "r²SCAN", "program": "dft", "energy_above_hull_meV_per_atom": 82, "magnetic_order": "none"}, "notes_on_the_results": {"notes": ["The gradients are for atoms at rest. Vzz is the tensor's principal value of largest size, in 10²¹ V/m², and η its asymmetry. C_Q is the size of eQVzz/h, for ⁶³Cu, which has spin 3/2 and Q = −220 mb (Stone, IAEA, INDC(NDS)-0833, 2021). A site's number counts its element's sites in the structure's order. None is given as a value, since a gradient at Cu didn't settle.", "The gradient at Cu1 didn't settle, since its Vzz of about −0.11 changes by 0.10 on a coarser mesh of k-points.", "At Cu2, Vzz = +0.22 along c and η = 0, so ⁶³Cu has C_Q = 1.15 MHz and its NQR line at 0.574 MHz.", "By Löwdin's projections, Cu2's d orbitals hold 9.83 electrons, and dxy + dx²−y² − (dxz + dyz)/2 − dz² is 0.00, with z along the axis of Vzz. These counts move charge from anions to cations, so they compare only between sites with like neighbours, and to about 0.03 electron. A positive imbalance makes Vzz more positive, but uneven p orbitals, which aren't counted, often outweigh it.", "Vzz at other sites: Ag1 −0.36, Ag2 +0.56. Vzz at Ag1 is unsure, since it changes much with the k-points.", "At another element's site that isn't called unsure, a coarser mesh of k-points may change the gradient by up to a quarter, or by 0.04 × 10²¹ V/m² where it is small."]}, "run_times": {"this_property": ["r²SCAN single point with electric field gradients (7 atoms, 3,872 k-points): 20 s on 16 vCPUs (AMD EPYC).", "r²SCAN single point with electric field gradients (7 atoms, 2,048 k-points): 67 s on 4 vCPUs (Intel Xeon).", "r²SCAN single point (7 atoms, 900 k-points): 52 s on 4 vCPUs (Intel Xeon).", "Together these used 13 vCPU-minutes."]}}